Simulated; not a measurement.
{"formula": "CeS2I2", "space_group": "P-1", "property": "electric field gradients and quadrupole couplings", "method": {"name": "r²SCAN+rVV10", "program": "dft", "known_error": "In our tests on 74 crystals, 83 quadrupole couplings of various elements lay typically 10% from the measured ones, and within 25% four times in five, though small ones can be far off."}, "notes": ["The gradients are for atoms at rest. Vzz is the tensor's principal value of largest size. A coupling is the size of eQVzz/h, for the isotope's tabulated quadrupole moment Q (Stone, IAEA, INDC(NDS)-0833, 2021). A site's number counts its element's sites in the structure's order.", "Spin–orbit coupling is left out, which can move the gradients at and beside Ce and I. In our tests it moved some heavy elements' by next to nothing, and Bi's in Bi₂Se₃ by over half.", "The remaining notes are on the crystal's structure and ground state.", "r²SCAN leaves the 4f electron of trivalent Ce at the Fermi level, which can make an insulator a metal. A partly filled 4f shell has several states in r²SCAN, and a calculation can end in one that is up to 0.1 eV per atom above the lowest."], "caution": "The crystal's structure or ground state is in some doubt; see the notes after the results.", "values": {"sites": {"Ce": {"Vzz_1e21_V_per_m2": null}, "S1": {"Vzz_1e21_V_per_m2": 20.6, "asymmetry": 0.06, "isotope": "33S", "quadrupole_coupling_size_MHz": 34.6, "highest_NQR_line_MHz": 17.3}, "S2": {"Vzz_1e21_V_per_m2": 20.5, "asymmetry": 0.06, "isotope": "33S", "quadrupole_coupling_size_MHz": 34.4, "highest_NQR_line_MHz": 17.2}, "I1": {"Vzz_1e21_V_per_m2": -13.7, "asymmetry": 0.57, "Vzz_axis": "at 89° to its shortest bond (to Ce)", "isotope": "127I", "quadrupole_coupling_size_MHz": 228, "highest_NQR_line_MHz": 64.9}, "I2": {"Vzz_1e21_V_per_m2": -12.6, "asymmetry": 0.6, "Vzz_axis": "at 89° to its shortest bond (to Ce)", "isotope": "127I", "quadrupole_coupling_size_MHz": 210, "highest_NQR_line_MHz": 59.4}}}, "structure": {"cell": {"a": 7.541, "b": 7.575, "c": 8.029, "alpha": 65.99, "beta": 61.47, "gamma": 60.29}, "sites": [["Ce", "2i", 0.1448, 0.1421, 0.0018], ["S", "2i", 0.1424, 0.0468, 0.7033], ["S", "2i", 0.293, 0.7849, 0.8762], ["I", "2i", 0.0421, 0.4172, 0.2621], ["I", "2i", 0.4193, 0.7927, 0.2675]], "relaxed_in": "r²SCAN+rVV10", "starting_structure": "a calculated one from the Alexandria database"}, "ground_state": {"method": "r²SCAN+rVV10", "program": "dft", "energy_above_hull_meV_per_atom": 12, "magnetic_order": "none"}, "notes_on_the_results": {"notes": ["In 10²¹ V/m², Vzz comes out as +1.92 (asymmetry 0.71) at Ce. That isn't given as a value, since the f shell may be partly filled, and this calculation can't be relied on for which of its orbitals are filled.", "By Löwdin's projections, I1's p orbital along the axis of Vzz holds 1.83 electrons, and the two across it 1.70 each on average; I2's p orbital along the axis of Vzz holds 1.82 electrons, and the two across it 1.70 each on average. These counts move charge from anions to cations, so they compare only between sites with like neighbours, and to about 0.03 electron. In our tests an imbalance of under 0.2 electron followed the gradient poorly.", "The remaining notes are on the crystal's structure and ground state.", "At its size, the gap in r²SCAN+rVV10 is typically 20 to 40% too narrow, by our tests, and can be under half the real one.", "Its Ce comes out tetravalent, with no moment, which is doubtful in a compound without N, O, F or Cl: in our tests Ce was trivalent in all 30 such compounds that had a gap and a measured structure, though most of their formulas ask for that. So the real crystal, if it exists, may have moments on Ce, and then a narrower gap or none, whatever the method's usual error."]}, "run_times": {"this_property": ["r²SCAN+rVV10 single point with electric field gradients (10 atoms, 5×5×5 k-mesh): 61 s on 16 vCPUs (Intel Xeon).", "r²SCAN+rVV10 single point (10 atoms, 5×5×5 k-mesh): 1.9 min on 16 vCPUs (Intel Xeon).", "Together these used 46 vCPU-minutes."]}}